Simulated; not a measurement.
{"formula": "Rb2I2Br5", "space_group": "P1", "property": "orbital make-up of the electronic states", "method": {"name": "r²SCAN+rVV10, with Löwdin's projections of the states", "program": "our DFT code", "known_error": "In our tests on 61 crystals, our DFT code and VASP agreed within 0.05 eV on a centre and 1 point on a share nine times in ten, but another choice of orbitals often changes a share by 10 to 60% of itself, and typically moves a centre by 0.1 eV, or by 0.3 for an early metal's d and 0.7 for a metal's p."}, "notes": ["Our DFT code projects the states on free atoms' orbitals, made orthogonal by Löwdin's method, and our own script averages over energy, so counts and shares are approximate.", "A shell's centre is the mean energy of the middle 80% of its filled states, over all its element's atoms, and its marks are the means around their 10% and 90% points. Its count includes its share of the bonds, so a formally empty shell has one too.", "Energies are from the valence-band top, and states are counted down to −17 eV. A shell may have gaps between its marks, so its centre is a mean and needn't be a level. Weight in a distant band can pull a mark far out, and the centre too.", "The shares of the highest filled and the lowest empty state are means over any states that are degenerate with them. Those within 0.3 eV can differ, since a flatter band nearby can outweigh that state.", "The rest of the states lies in shells that aren't named, such as most elements' outer s, or in no orbital, as between the atoms. Most metals' empty p shells aren't projected on, so their neighbours' counts and shares take in part of that weight.", "These states are calculated without spin–orbit coupling, which would split Br 4p, I 5p and Rb 4p.", "The remaining notes are on the crystal's structure and ground state.", "The gap of a halide in r²SCAN+rVV10 is typically 25 to 35% too narrow, by our tests.", "With spin–orbit coupling a gap in r²SCAN+rVV10 is usually too narrow, so it needn't be nearer the real one than the gap without."], "caution": "The crystal's structure or ground state is in some doubt; see the notes after the results.", "values": {"filled_shells": {"Rb 4p": {"electrons_per_atom": 6.0, "centre_eV": -9.85, "lower_mark_eV": -10.0, "upper_mark_eV": -9.7}, "I 5p": {"electrons_per_atom": 4.7, "centre_eV": -2.23, "lower_mark_eV": -5.3, "upper_mark_eV": -0.2}, "Br 4p": {"electrons_per_atom": 5.4, "centre_eV": -1.74, "lower_mark_eV": -3.8, "upper_mark_eV": -0.6}}, "shares_within_0.3_eV_of_the_valence_band_top_percent": {"Br 4p": 50, "I 5p": 48, "the rest": 1}, "shares_within_0.3_eV_of_the_conduction_band_bottom_percent": {"Br 4p": 51, "I 5p": 44, "the rest": 5}, "shares_of_the_highest_filled_state_percent": {"Br 4p": 53, "I 5p": 46, "the rest": 1}, "shares_of_the_lowest_empty_state_percent": {"Br 4p": 52, "I 5p": 43, "the rest": 5}}, "structure": {"cell": {"a": 6.258, "b": 10.432, "c": 10.839, "alpha": 84.69, "beta": 77.96, "gamma": 92.65}, "sites": [["Rb", "1a", 0, 0, 0], ["Rb", "1a", 0.2241, 0.7153, 0.4919], ["Rb", "1a", 0.4281, 0.5244, 0.959], ["Rb", "1a", 0.6495, 0.2409, 0.4951], ["I", "1a", -0.0283, 0.3994, 0.6919], ["I", "1a", 0.3677, 0.1302, 0.2373], ["I", "1a", 0.4245, 0.8677, 0.776], ["I", "1a", 0.8658, 0.6275, 0.2282], ["Br", "1a", 0.0543, 0.2818, 0.187], ["Br", "1a", 0.1325, 0.0632, 0.4715], ["Br", "1a", 0.2509, 0.7768, 0.1617], ["Br", "1a", 0.045, 0.7111, 0.8372], ["Br", "1a", 0.2637, 0.2557, 0.7774], ["Br", "1a", 0.4835, 0.4796, 0.2953], ["Br", "1a", 0.6067, 0.2106, 0], ["Br", "1a", 0.6644, 0.9684, 0.3024], ["Br", "1a", 0.6726, 0.5585, 0.6143], ["Br", "1a", 0.7869, 1.0251, 0.7291]], "relaxed_in": "r²SCAN+rVV10", "starting_structure": "a calculated one from the Open Quantum Materials Database"}, "ground_state": {"method": "r²SCAN+rVV10", "program": "our DFT code", "energy_above_hull_meV_per_atom": 36, "magnetic_order": "none"}, "notes_on_the_results": {"notes": ["The highest energy at which Rb 4p holds most of the states is −9.61 eV, and the next band begins 4.30 eV above that.", "The remaining notes are on the crystal's structure and ground state.", "The crystal's relaxation moved far from the starting structure."]}, "run_times": {"this_property": ["Our DFT code, r²SCAN+rVV10 single point with density of states (18 atoms, 36 k-points, 324-point k-mesh for the density of states): 3.3 min on 16 vCPUs (Intel Xeon)."]}}